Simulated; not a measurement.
{"formula": "Mg4SnN4", "space_group": "P-1", "property": "Mössbauer parameters", "of": {"nucleus": "119Sn"}, "method": {"name": "r²SCAN", "program": "dft", "known_error": "In our tests its isomer shifts missed 27 measured ones by 0.12 mm/s on average, and its splittings were typically a quarter off, and too large for tin(II)."}, "notes": ["The parameters are for atoms at rest. Velocities are for the γ ray of 23.87 keV. The splitting has the sign of eQVzz, for the excited level's tabulated quadrupole moment Q of −132 mb (Stone, IAEA, INDC(NDS)-0833, 2021).", "The isomer shift is against CaSnO₃ or SnO₂, from the density at the nucleus by a straight line that is fitted to the measured shifts of 27 sites. How well it ranks similar crystals hasn't been tested.", "Spin–orbit coupling is left out, which can move the gradients at and beside Sn. In our tests it moved some heavy elements' by next to nothing, and Bi's in Bi₂Se₃ by over half.", "The remaining notes are on the crystal's structure and ground state.", "The gap in r²SCAN is typically 20 to 30% too narrow, by our tests."], "values": {"sites": {"Sn": {"isomer_shift_mm_per_s": 0.9, "quadrupole_splitting_mm_per_s": 1.08, "Vzz_1e21_V_per_m2": -12.7, "asymmetry": 0.41, "Vzz_axis": "towards a neighbouring N"}}}, "structure": {"cell": {"a": 5.537, "b": 5.578, "c": 8.358, "alpha": 70.9, "beta": 83.19, "gamma": 68.42}, "sites": [["Mg", "2i", 0.2235, 0.3318, 0.2826], ["Mg", "2i", 0.2361, 0.5594, 0.9271], ["Mg", "2i", 0.2396, 0.989, 0.0808], ["Mg", "2i", 0.2525, 0.7436, 0.5012], ["Sn", "2i", 0.229, 0.1166, 0.7173], ["N", "2i", 0.0024, 0.0922, 0.3038], ["N", "2i", 0.0074, 0.3116, 0.8849], ["N", "2i", 0.3457, 0.3399, 0.5016], ["N", "2i", 0.4973, 0.8, 0.8975]], "relaxed_in": "r²SCAN", "starting_structure": "a calculated one from the Alexandria database"}, "ground_state": {"method": "r²SCAN", "program": "dft", "energy_above_hull_meV_per_atom": 61, "magnetic_order": "none"}, "notes_on_the_results": {"notes": ["By Löwdin's projections, Sn's valence shell holds 1.02 s and 2.05 p electrons, of which the p orbital along the axis of Vzz holds 0.68 electrons, and the two across it 0.68 each on average. These counts move charge from anions to cations, so they compare only between sites with like neighbours, and to about 0.03 electron. In our tests an imbalance of under 0.2 electron followed the gradient poorly. In a few test crystals an s electron was worth about +3.6 mm/s of shift, and a p electron −0.4."]}, "run_times": {"this_property": ["r²SCAN single point with electric field gradients (18 atoms, 196 k-points): 10 s on 16 vCPUs (AMD EPYC).", "r²SCAN single point (18 atoms, 196 k-points): 16 s on 16 vCPUs (AMD EPYC).", "Together these used 6.9 vCPU-minutes."]}}